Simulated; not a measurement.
{"material": "amorphous Hf₇₅Fe₂₅", "nominal_atomic_percent": {"Fe": 25.0, "Hf": 75.0}, "how_its_cells_were_made": "The learned potential PET-OMat-S 1.0 cooled 6 melts of about 100 atoms (starting temperature 2100 to 2700 K) at 17 to 21 K/ps, with its pressure corrected to DFT's, to 45% of their starting temperature, and then to 300 K in a few ps. VASP, in r²SCAN at one k-point, with collinear spin from a ferromagnetic start, then relaxed each glass's atoms and volume at 0 K. So fast a quench leaves more disorder than a real glass has, and the composition may really crystallise or unmix.", "cell": "Number 1 of 6. One cell's values scatter about the glass's.", "atoms_in_the_cell": {"Fe": 25, "Hf": 75}, "structure": {"method": "A learned potential's quench, relaxed in r²SCAN by VASP.", "cubic_cell_side_angstrom": 12.458, "positions_angstrom": {"Fe": [[11.52, 0.99, 6.55], [0.99, 1.46, 2.34], [8.97, 4.15, 7.03], [1.98, 9.14, 9.76], [9.65, 0.17, 9.16], [4.96, 2.71, 3.04], [9.72, 0.86, 1.54], [6.75, 9.95, 11.53], [0.02, 9.77, 2.88], [2.6, 11.5, 5.28], [5.34, 5.04, 0.32], [7.32, 7.83, 10.61], [9.68, 4.73, 1.43], [1.14, 4.77, 11.73], [1.41, 4.76, 6.7], [9.8, 11.81, 5.09], [1.36, 8.13, 2.01], [2.15, 1.46, 9.07], [5.32, 0.06, 11.96], [11.0, 1.86, 11.38], [10.23, 6.87, 0.73], [8.34, 3.03, 5.1], [5.55, 6.1, 10.73], [6.03, 0.75, 8.14], [11.31, 9.32, 5.31]], "Hf": [[11.89, 10.11, 9.98], [3.24, 6.64, 6.07], [8.7, 9.48, 5.07], [11.28, 3.54, 6.58], [1.22, 11.23, 7.49], [0.58, 8.24, 7.84], [10.19, 4.72, 3.88], [5.88, 1.72, 5.35], [9.69, 2.95, 9.29], [6.04, 7.73, 5.12], [0.03, 5.84, 1.36], [3.56, 9.22, 7.65], [3.47, 4.17, 11.0], [7.45, 0.69, 10.16], [7.64, 3.14, 2.71], [0.84, 3.76, 9.18], [0.04, 12.2, 0.88], [1.43, 1.83, 6.6], [10.76, 7.76, 3.16], [3.88, 0.25, 7.25], [3.71, 3.46, 7.97], [1.56, 9.13, 5.05], [0.5, 7.14, 10.93], [5.42, 5.9, 8.06], [8.96, 6.5, 5.84], [10.05, 11.94, 11.73], [4.92, 10.54, 5.16], [4.38, 8.29, 10.5], [5.92, 7.67, 0.68], [10.61, 11.11, 7.29], [6.43, 3.76, 10.41], [2.11, 11.75, 10.43], [6.63, 8.58, 8.12], [10.04, 7.63, 10.69], [10.14, 10.92, 2.68], [7.24, 11.32, 7.07], [11.6, 2.85, 1.38], [8.77, 2.54, 12.31], [0.6, 3.47, 4.13], [8.24, 5.81, 8.99], [11.03, 4.61, 11.41], [2.02, 6.16, 3.49], [4.71, 10.4, 0.52], [1.09, 2.17, 11.62], [7.87, 0.09, 3.91], [8.96, 1.24, 6.79], [7.87, 6.57, 2.9], [12.18, 6.55, 5.56], [8.59, 10.27, 9.72], [2.0, 9.49, 12.43], [5.26, 11.02, 9.6], [10.49, 1.68, 4.08], [8.66, 8.96, 0.62], [3.04, 0.64, 0.74], [0.15, 12.02, 4.58], [3.01, 6.56, 0.4], [12.08, 0.8, 9.16], [6.55, 4.77, 5.23], [2.84, 1.21, 3.88], [3.56, 3.85, 5.01], [4.41, 1.42, 10.14], [6.68, 9.7, 2.81], [2.56, 6.27, 8.97], [5.17, 12.43, 2.75], [11.63, 9.13, 0.49], [2.51, 3.66, 1.66], [9.91, 8.36, 7.79], [11.26, 5.82, 8.52], [6.79, 3.14, 7.72], [3.9, 8.51, 2.93], [4.97, 5.45, 2.81], [2.27, 10.98, 2.66], [7.98, 5.62, 12.31], [5.53, 2.42, 0.51], [7.44, 12.04, 0.76]]}}, "density": {"method": "The volume that VASP's r²SCAN gave after the learned potential's quench.", "known_error": "Against 31 measured amorphous metals it was 3% high on average, and its root-mean-square error in a change was 9%.", "g_per_cm3": 12.7}}